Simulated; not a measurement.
{"film": "amorphous In–Ga–Zn oxide (In:Ga:Zn = 4:2:3)", "defect": "two H in an oxygen vacancy", "method": "Plane-wave PAW DFT in VASP 6.6.1, with the potentials In_d, Ga_d_GW, Zn, O and H, at 450 eV, in a periodic amorphous cell of about 72 metal atoms, made self-consistent at the one k-point (¼, ¼, ¼). Each run begins with a rough one in PBEsol, which in a charged cell gives a BRMIX warning, as it starts from neutral atoms. Every run is a single point at a structure that r²SCAN relaxed in our DFT code, in a cell that a learned potential had quenched. A defect's structure is a minimum from a search about one site. It needn't be the lowest there, nor its charge the stable one. The cell has one defect for about 100 O, and a uniform background cancels any charge. Its O are matched to the perfect film's by the least movement, which also names any vacant site, and a distance from the defect is from the nearest of that site and its H. r²SCAN and LAK are meta-GGAs, and HSE06 is a screened hybrid. A quadrupole coupling, as NMR sees it, is C_Q = eQV_zz/h, where V_zz is the largest principal value in size of the electric field gradient at the nucleus, with the atoms at rest and no spin. η is that tensor's asymmetry, from 0 to 1, and near 1 the sign of C_Q means little. Q is 2.85783 for ²H, −25.58 for ¹⁷O, 772 for ¹¹⁵In, 107 for ⁷¹Ga and 122 for ⁶⁷Zn, in mb (Pyykkö, Mol. Phys. 116, 1328, 2018), the last good to 8%. The cores are frozen, so their polarisation is left out. The atoms described are any H, any hydroxyl's O, the nearest metal to any H on metal and, where electrons are trapped, the nearby metal or pair of metals whose spheres gain most s electrons in r²SCAN. Beside an H, those must also match the metals that hold the electrons in our DFT code. If that leaves no O or no metal, the most changed one is added, which is that within 4 Å whose 1s level the defect moves most, up or down. In, Ga and Zn count as bonded to O within 2.65, 2.35 and 2.5 Å, and to H within 2.45, 2.2 and 2.25, and H to O within 1.3.", "film's_making": "The film is modelled by 6 cubic, periodic and stoichiometric cells of 168 atoms, with no surface and no hydrogen of their own. A learned potential cooled each from a melt, at 10 K/ps from 1,900 to 700 K, at no pressure. 2 more of this film's cells were dropped for beginning to crystallise. r²SCAN relaxed the cells to zero pressure, though a cube keeps a shear stress of about 1 GPa, and aged them: it put a vacancy (neutral, and +2) or a proton at each O, or a hydride beside each metal atom, relaxed, undid that and relaxed again, and kept any form that was over 0.04 eV lower with no O–O or metal–metal bond. A wider search can still find lower ones. A sputtered or ALD film isn't made so, and its structure may differ.", "known_errors": "Against PySCF's r²SCAN with all electrons in 11 small molecules, the gradients at In, Ga and Zn were on average 10 to 12% too small with the usual potentials, and 2 to 4% with semicore ones, which free the next s and p shells. With either they were about 4% too small at O, and 3% too large at H. In four cells of amorphous InGaZnO₄, semicore potentials raised In's by 10%, Ga's by 9% and Zn's by 4%. No value here is corrected for that. In five defects' cells with the usual potentials, a cutoff of 600 eV or four k-points moved an element's in r²SCAN by under 1% on average. No larger cell was tried, and no second code has repeated a film.", "lab_check": "Against seven measured couplings of Zn, Ga and O in crystalline oxides and hydroxides, r²SCAN's median miss was 20%, which misses our bar of 15%, LAK's 20% and HSE06's 18%. r²SCAN's were 20 to 26% too small at three Ga, 43% at the one Zn, and up to 17% too large at three O. With semicore potentials, which we tried afterwards, its median miss was 18%. We found none at In or H, or in a film.", "series": "Quadrupole couplings: pairs of H in oxygen vacancies in amorphous In–Ga–Zn oxide (In:Ga:Zn = 4:2:3)", "cell": {"name": "cell 3, site 76", "atoms_with_no_defect": "In32 Ga16 Zn24 O96", "side_Å": 13.0, "film's_density_g/cm³": 6.04}, "charge": "0", "hydrogen_is": "two H on metals", "metals_about_the_vacant_site_in_the_perfect_film": "In4", "atoms_within_4_Å_of_the_defect_or_described_below,_by_their_numbers_in_this_cell,_xyz_in_Å": "the vacant site: -0.10 -0.14 -0.12; H 167: 0.00 0.00 0.00; H 168: 0.79 -1.39 -2.04; In 0: 1.48 0.19 -2.18; In 27: 0.48 1.18 1.34; In 16: -1.79 0.91 -0.97; In 26: -1.28 -2.18 -2.50; O 140: 0.08 -3.70 -2.43; In 29: -1.43 -1.77 1.34; O 127: -2.52 -0.05 0.88; O 87: 0.02 1.63 -2.05; O 93: -1.16 2.48 0.40; O 74: -0.06 -0.59 2.72; O 77: 2.31 0.10 1.76; In 10: 0.86 -4.03 -0.42; O 92: 3.22 -2.82 -3.35; O 156: -2.09 -0.33 -2.59; O 99: 0.20 -2.98 1.20; Zn 57: 1.77 -4.07 -3.51; O 80: -2.02 -2.70 -0.52; O 106: -0.94 -2.23 -4.64; O 88: 3.11 -2.37 0.03; O 142: 2.82 0.56 -3.69; O 150: 3.10 0.94 -1.05; O 119: 1.40 3.03 0.70; Zn 50: 3.43 -0.48 0.22; Ga 47: 3.84 -3.14 -1.55; Ga 46: 1.69 -1.19 2.96; O 155: 0.86 -0.44 -5.60; O 147: 2.51 -4.65 -1.56; Ga 34: -0.08 3.80 -0.35; O 149: 0.31 2.51 3.02", "about_this_form": ["The perfect film here is a lower form of the cell, to which the search for this defect led."], "nuclei": [{"nucleus": "²H of atom 167", "is": "an H on metal", "neighbours_(and_how_many_O_each_metal_has)": "In at 1.85 Å (5 O), In at 2.23 Å (5 O); nearest O at 2.62 and 2.67 Å", "C_Q_MHz": {"r²SCAN": 0.035, "LAK": 0.036, "HSE06": 0.036}, "η": {"r²SCAN": 0.19, "LAK": 0.19, "HSE06": 0.19}}, {"nucleus": "²H of atom 168", "is": "an H on metal", "neighbours_(and_how_many_O_each_metal_has)": "In at 1.73 Å (3 O), In at 2.26 Å (5 O); nearest O at 2.44 and 3.11 Å", "C_Q_MHz": {"r²SCAN": 0.064, "LAK": 0.067, "HSE06": 0.064}, "η": {"r²SCAN": 0.15, "LAK": 0.15, "HSE06": 0.16}}, {"nucleus": "¹⁷O of atom 92", "is": "the most changed O within 4 Å", "neighbours_(and_how_many_O_each_metal_has)": "Ga at 1.93 Å (5 O), Zn at 1.93 Å (4 O), In at 2.13 Å (5 O)", "from_the_defect_Å": 3.11, "in_the_perfect_film": "Ga at 1.88 Å (5 O), Zn at 1.93 Å (4 O), In at 2.08 Å (4 O)", "moved_from_there_Å": 0.77, "in_the_perfect_film_in_r²SCAN": {"C_Q_MHz": 5.02, "η": 0.47}, "C_Q_MHz": {"r²SCAN": 4.91, "LAK": 4.51, "HSE06": 5.14}, "η": {"r²SCAN": 0.21, "LAK": 0.18, "HSE06": 0.24}}, {"nucleus": "¹¹⁵In of atom 27", "is": "the nearest metal to an H on metal", "neighbours": "O at 2.15, 2.16, 2.17, 2.30 and 2.31 Å; H at 1.85 Å; nearest metal Ga at 3.12 Å", "from_the_defect_Å": 1.85, "in_the_perfect_film": "O at 2.09, 2.14, 2.16, 2.18, 2.35 and 2.38 Å; nearest metal Ga at 3.15 Å", "moved_from_there_Å": 0.13, "in_the_perfect_film_in_r²SCAN": {"C_Q_MHz": -251, "η": 0.8}, "C_Q_MHz": {"r²SCAN": -224, "LAK": -222, "HSE06": -233}, "η": {"r²SCAN": 0.95, "LAK": 0.94, "HSE06": 0.96}}, {"nucleus": "¹¹⁵In of atom 0", "is": "the nearest metal to an H on metal", "neighbours": "O at 2.06, 2.06 and 2.11 Å; H at 1.73 Å; nearest metal Zn at 3.17 Å", "from_the_defect_Å": 1.73, "in_the_perfect_film": "O at 2.06, 2.13, 2.14, 2.15 and 2.24 Å; nearest metal Zn at 3.12 Å", "moved_from_there_Å": 0.44, "in_the_perfect_film_in_r²SCAN": {"C_Q_MHz": 132, "η": 0.14}, "C_Q_MHz": {"r²SCAN": 305, "LAK": 300, "HSE06": 319}, "η": {"r²SCAN": 0.93, "LAK": 0.92, "HSE06": 0.91}}], "other_atoms_within_4_Å": {"columns": "the atom (and its neighbours), its distance from the defect in Å, C_Q in MHz in the perfect film in r²SCAN, the same here in r²SCAN, LAK and HSE06, and η here in r²SCAN", "rows": ["In 16 (5 O and 1 H, was 6 O) 2.16 139 -187 -185 -196 0.56", "In 26 (5 O and 1 H, was 5 O) 2.26 -184 -363 -363 -385 0.68", "O 140 (In2Zn2, was In3) 2.44 5.77 2.06 2.03 2.08 0.67", "In 29 (5 O, was 6 O) 2.56 -300 -285 -283 -300 1.00", "O 127 (In3) 2.61 5.40 5.97 5.44 6.31 0.21", "O 87 (In2Zn) 2.62 4.35 4.54 4.21 4.77 0.12", "O 93 (In3Ga) 2.77 2.32 1.71 -1.68 1.83 0.93", "O 74 (In2GaZn) 2.79 3.19 -2.76 -2.75 -2.80 0.73", "O 77 (InGaZn2) 2.90 -2.17 -1.94 -1.91 -2.00 0.47", "In 10 (5 O, was 6 O) 3.10 263 -329 -326 -350 0.54", "O 156 (In2Zn) 3.11 5.60 5.67 5.18 5.92 0.16", "O 99 (In2Zn) 3.15 2.72 4.79 4.38 5.05 0.69", "Zn 57 (4 O) 3.21 38.0 -22.9 -23.2 -23.8 0.73", "O 80 (In2Ga) 3.23 4.71 5.35 4.97 5.61 0.55", "O 106 (InGa2) 3.23 4.78 4.71 4.37 4.93 0.27", "O 88 (InGaZn, was In2GaZn) 3.26 -2.98 3.71 3.46 3.86 0.31", "O 142 (In2Ga) 3.27 4.46 4.12 3.70 4.41 0.41", "O 150 (In3Zn) 3.41 2.48 2.25 2.18 -2.29 0.93", "O 119 (In2Ga2) 3.41 1.85 -1.92 -1.69 -2.13 0.71", "Zn 50 (4 O, was 5 O) 3.47 9.4 16.4 16.8 17.0 0.94", "Ga 47 (5 O) 3.56 -19.8 15.9 15.9 16.4 0.83", "Ga 46 (4 O) 3.61 -22.9 -21.6 -21.7 -22.7 0.54", "O 155 (Ga2Zn) 3.68 5.99 5.83 5.46 6.01 0.10", "O 147 (In2GaZn) 3.72 2.88 3.28 3.14 3.42 0.50", "Ga 34 (5 O) 3.81 -18.4 -20.1 -20.4 -20.9 0.49", "O 149 (In3Ga) 3.94 1.64 1.48 1.52 1.44 0.89"]}, "run_times": ["r²SCAN ground state, with core levels and field gradients, in VASP, 2 runs (168 to 169 atoms): 676 to 763 s each on 16 vCPUs (AMD EPYC).", "LAK ground state, with core levels and field gradients, in VASP (169 atoms): 959 s on 16 vCPUs (Intel Xeon).", "HSE06 ground state, with core levels and field gradients, in VASP (169 atoms): 2,770 s on 16 vCPUs (Intel Xeon)."]}